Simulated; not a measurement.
{"material": "NaNbO₃/LaAl₀.₂₅Sc₀.₇₅O₃ on NaNbO₃(001)", "family": "junctions of perovskite oxides", "design": {"substrate": "NaNbO3", "face": "001", "first": "NaNbO3", "second": "LaAl0.25Sc0.75O3"}, "junction": "NaNbO₃/LaAl₀.₂₅Sc₀.₇₅O₃ on NaNbO₃(001)", "structure": "perovskite", "substrate": "NaNbO₃", "face": "(001)", "method": {"program": "dft", "version": "0.2.0 for most permittivities and relaxations of superlattices", "settings": "PAW at 520 eV. Each layer is relaxed in r²SCAN as a strained bulk crystal. Its band edges are those of a dielectric-dependent hybrid, which is PBE0 with its share of exact exchange set once to the inverse of the layer's electronic permittivity in r²SCAN. r²SCAN adds the shifts from a finer k-mesh and from spin–orbit coupling. The potentials at the atoms of an r²SCAN superlattice line up the two layers, whose middles are held while the interfaces relax, and the barriers are the mean of its two interfaces'."}, "check_against_measurements": {"summary": "The barrier for holes was compared with five measured junctions (Schafranek et al., 2011; Treske et al., 2015; Baniecki et al., 2017; Kim et al., 2019; Hoffmann et al., 2026), which are too few for a verdict. Two of the five are photoemission values that their authors think 0.3 and 0.4 eV too small, and two more junctions were left out since laboratories disagree. Its mean error was 0.58 eV in a value, more than the measured values' mean size of 0.34 eV, and 0.43 eV in a change between two junctions, which beats predicting no change (0.73 eV) only through one of the five. Two barriers calculated as 1.1 eV were measured as 0.16 and 0.30 eV, and one calculated as −0.54 eV as 0.15 eV. HSE06, which hadn't been chosen beforehand, did better on the same five, with 0.37 eV in a value and 0.16 eV in a change. The barrier for electrons did worse than predicting no change, with a mean error of 1.2 eV on six junctions, whose values were derived from valence offsets and gaps, or from tunnelling fits that their authors call underestimates (Kim et al., 2017 and 2019; Cho et al., 2021). Alloys and the gaps are unchecked.", "properties": {"barrier for holes": {"bar": "missed, with too few cases, an error in a change of 0.43 eV, against a bar of 0.35 and 0.73 for predicting no change, and an error in a value of 0.58 eV, against a bar of 0.17", "least_change_taken_as_resolved": "0.75 eV"}}, "failed": {"barrier for electrons": "an error in a change of 0.83 eV, against a bar of 0.13 and 0.27 for predicting no change"}}, "warnings": "An alloy is one small ordered cell, the interfaces are undoped, and the atoms don't vibrate. Whether a layer could be grown, or would relax its strain, separate or take another structure, is untested. Each bulk layer keeps a centre of inversion, so a ferroelectric is calculated unpolarised. The superlattice's free planes can polarise. In five junctions with a titanate, barring their moves in the plane changed the r²SCAN line-up by up to 0.05 eV. Relaxed in the DFT code's r²SCAN, eleven alloys' lattice constants lay from 0.1% below to 0.8% above the interpolated ones, so an alloy's strains can be out by that much. Two B cations in equal amounts are in rock-salt order, whose gap may be far from a random alloy's. The layers share an AO plane at one interface and a BO₂ plane at the other, and the barriers are the mean of the two. Those planes leave no charge even where the cations' valences differ, so any electron gas is left out.", "definitions": "The barrier for electrons is the second layer's conduction edge less the first's, and that for holes is the first's valence edge less the second's. Of the four methods, the last is the result, and the only one that the check against measurements speaks of. The substrate only sets the lattice in the plane. Strain is positive under tension, against a lattice that in an alloy is interpolated linearly between calculated ones.", "barriers_from_the_first_layer_into_the_second_eV": {"r²SCAN": {"electrons": 2.516, "holes": -0.439}, "HSE06": {"electrons": 2.869, "holes": -0.415}, "dielectric-dependent hybrid": {"electrons": 2.924, "holes": -0.202}, "that hybrid with spin–orbit coupling": {"electrons": 2.949, "holes": -0.208}}, "calculated_alignment": "staggered (type II)", "layers": [{"material": "NaNbO₃", "is_an_ordered_model_of_an_alloy": false, "strains_along_the_cell_vectors_in_the_plane_percent": [0.0, 0.0], "principal_strains_in_the_plane_percent": [0.0, 0.0], "strain_along_the_growth_percent": 0.15, "mean_bonds_A": {"Nb–O": 1.984}, "mean_B_O_B_angles_degrees": {"in the plane": 156.2, "across the plane": 157.5}, "electronic_permittivity_r2scan": 5.57, "share_of_exact_exchange": 0.18, "orbitals_of_the_edges_r2scan": {"valence": {"O 2p": 0.995}, "conduction": {"O 2p": 0.02, "Nb 4d": 0.98}}, "gap_eV": {"r²SCAN": 2.491, "HSE06": 3.401, "dielectric-dependent hybrid": 3.551, "that hybrid with spin–orbit coupling": 3.531}, "structure_before_relaxing_A": {"symbols": ["O", "O", "O", "O", "O", "O", "O", "O", "O", "O", "O", "O", "Nb", "Nb", "Nb", "Nb", "Na", "Na", "Na", "Na"], "cell": [[5.492, 0.0, 0.0], [0.0, 5.492, 0.0], [0.0, 0.0, 7.767]], "positions": [[1.2357, 1.5103, -0.194172], [3.9817, 1.2357, 0.194172], [1.5103, 4.2563, -0.194172], [4.2563, 3.9817, 0.194172], [0.274605, 0.0, 1.94175], [2.471395, 2.746, 1.94175], [1.2357, 1.5103, 4.077672], [3.9817, 1.2357, 3.689328], [1.5103, 4.2563, 4.077672], [4.2563, 3.9817, 3.689328], [-0.274605, 0.0, 5.82525], [3.020605, 2.746, 5.82525], [0.0, 0.0, 0.0], [2.746, 2.746, 0.0], [0.0, 0.0, 3.8835], [2.746, 2.746, 3.8835], [2.746, 0.0, 1.94175], [0.0, 2.746, 1.94175], [2.746, 0.0, 5.82525], [0.0, 2.746, 5.82525]]}, "structure_after_relaxing_A": {"symbols": ["O", "O", "O", "O", "O", "O", "O", "O", "O", "O", "O", "O", "Nb", "Nb", "Nb", "Nb", "Na", "Na", "Na", "Na"], "cell": [[5.492, 0.0, 0.0], [0.0, 5.492, 0.0], [0.0, 0.0, 7.778423]], "positions": [[1.157296, 1.586219, 7.504039], [3.903296, 1.159781, 0.274384], [1.588704, 4.332219, 7.504039], [4.334704, 3.905781, 0.274384], [0.378825, 0.0788, 1.944606], [2.367175, 2.8248, 1.944606], [1.157296, 1.586219, 4.163596], [3.903296, 1.159781, 3.614827], [1.588704, 4.332219, 4.163596], [4.334704, 3.905781, 3.614827], [5.113175, -0.0788, 5.833817], [3.124825, 2.6672, 5.833817], [0.0, 0.0, 0.0], [2.746, 2.746, 0.0], [0.0, 0.0, 3.889212], [2.746, 2.746, 3.889212], [2.76363, -0.13795, 1.944606], [-0.01763, 2.60805, 1.944606], [2.72837, 0.13795, 5.833817], [0.01763, 2.88395, 5.833817]]}}, {"material": "LaAl₀.₂₅Sc₀.₇₅O₃", "is_an_ordered_model_of_an_alloy": true, "strains_along_the_cell_vectors_in_the_plane_percent": [-2.62, -2.62], "principal_strains_in_the_plane_percent": [-2.62, -2.62], "strain_along_the_growth_percent": 2.6, "mean_bonds_A": {"Al–O": 1.931, "Sc–O": 2.067}, "mean_B_O_B_angles_degrees": {"in the plane": 151.9, "across the plane": 156.1}, "electronic_permittivity_r2scan": 4.62, "share_of_exact_exchange": 0.217, "orbitals_of_the_edges_r2scan": {"valence": {"O 2p": 0.969, "Sc 3p": 0.005, "La 5p": 0.009, "La 5d": 0.01, "La 4f": 0.006}, "conduction": {"O 2p": 0.042, "Sc 3d": 0.549, "La 5d": 0.177, "La 4f": 0.229}}, "gap_eV": {"r²SCAN": 4.568, "HSE06": 5.854, "dielectric-dependent hybrid": 6.273, "that hybrid with spin–orbit coupling": 6.272}, "structure_before_relaxing_A": {"symbols": ["O", "O", "O", "O", "O", "O", "O", "O", "O", "O", "O", "O", "Al", "Sc", "Sc", "Sc", "La", "La", "La", "La"], "cell": [[5.492, 0.0, 0.0], [0.0, 5.492, 0.0], [0.0, 0.0, 8.105293]], "positions": [[1.2357, 1.5103, -0.202611], [3.9817, 1.2357, 0.202611], [1.5103, 4.2563, -0.202611], [4.2563, 3.9817, 0.202611], [0.274629, 0.0, 2.026323], [2.471371, 2.746, 2.026323], [1.2357, 1.5103, 4.255258], [3.9817, 1.2357, 3.850036], [1.5103, 4.2563, 4.255258], [4.2563, 3.9817, 3.850036], [-0.274629, 0.0, 6.07897], [3.020629, 2.746, 6.07897], [0.0, 0.0, 0.0], [2.746, 2.746, 0.0], [0.0, 0.0, 4.052647], [2.746, 2.746, 4.052647], [2.746, 0.0, 2.026323], [0.0, 2.746, 2.026323], [2.746, 0.0, 6.07897], [0.0, 2.746, 6.07897]]}, "structure_after_relaxing_A": {"symbols": ["O", "O", "O", "O", "O", "O", "O", "O", "O", "O", "O", "O", "Al", "Sc", "Sc", "Sc", "La", "La", "La", "La"], "cell": [[5.492, 0.0, 0.0], [0.0, 5.492, 0.0], [0.036061, 0.030564, 8.18426]], "positions": [[1.187677, 1.500265, 7.86179], [4.038265, 1.161613, 0.322992], [1.489795, 4.360951, 7.861268], [4.340384, 4.022299, 0.322471], [0.435368, 0.089026, 1.958676], [2.331722, 2.83831, 2.032541], [1.07438, 1.703485, 4.464115], [3.822778, 1.069394, 3.712907], [1.705283, 4.45317, 4.471353], [4.45368, 3.819079, 3.720145], [5.092693, -0.058463, 6.225584], [3.196339, 2.684254, 6.15172], [0.0, -0.0, -0.0], [2.746, 2.746, -0.0], [0.01803, 0.015282, 4.09213], [2.76403, 2.761282, 4.09213], [2.804224, -0.141832, 1.990941], [-0.032648, 2.587892, 1.984875], [2.723837, 0.172396, 6.193319], [0.068709, 2.934672, 6.199385]]}}], "superlattice": {"thicknesses_A": {"LaAl₀.₂₅Sc₀.₇₅O₃": 22.5, "NaNbO₃": 25.3}, "atoms_held": [1, 3, 6, 8, 11, 14, 17, 20, 23, 26, 29, 31, 34, 36, 39, 42, 45, 48, 51, 53, 56, 59, 63, 66, 70, 73, 76, 79, 82, 85, 89, 92, 95, 98, 102, 105, 108, 111, 115, 118], "structure_before_relaxing_A": {"symbols": ["O", "O", "O", "O", "O", "O", "O", "O", "O", "O", "O", "O", "O", "O", "O", "O", "O", "O", "O", "O", "O", "O", "O", "O", "O", "O", "O", "O", "O", "O", "O", "O", "O", "Al", "Al", "Al", "Sc", "Sc", "Sc", "Sc", "Sc", "Sc", "Sc", "Sc", "La", "La", "La", "La", "La", "La", "La", "La", "La", "La", "La", "O", "O", "O", "O", "O", "O", "O", "O", "O", "O", "O", "O", "O", "O", "O", "O", "O", "O", "O", "O", "O", "O", "O", "O", "O", "O", "O", "O", "O", "O", "O", "O", "O", "O", "O", "O", "O", "O", "O", "Nb", "Nb", "Nb", "Nb", "Nb", "Nb", "Nb", "Nb", "Nb", "Nb", "Nb", "Nb", "Nb", "Na", "Na", "Na", "Na", "Na", "Na", "Na", "Na", "Na", "Na", "Na", "Na", "Na"], "cell": [[5.492, 0.0, 0.0], [0.0, 5.492, 0.0], [0.099168, 0.084051, 47.78659]], "positions": [[1.250784, 1.553752, 47.46412], [1.187677, 1.500265, 7.86179], [1.223738, 1.530829, 16.04605], [4.074326, 1.192177, 8.507252], [4.110387, 1.222741, 16.691512], [1.552902, 4.414438, 47.463598], [1.489795, 4.360951, 7.861268], [1.525856, 4.391515, 16.045528], [4.376445, 4.052863, 8.506731], [4.412506, 4.083427, 16.690991], [0.435368, 0.089026, 1.958676], [0.471429, 0.11959, 10.142936], [0.50749, 0.150154, 18.327196], [2.331722, 2.83831, 2.032541], [2.367783, 2.868874, 10.216801], [2.403844, 2.899438, 18.401061], [1.07438, 1.703485, 4.464115], [1.110441, 1.734049, 12.648375], [1.146502, 1.764613, 20.832635], [3.822778, 1.069394, 3.712907], [3.858839, 1.099958, 11.897167], [3.8949, 1.130522, 20.081427], [1.705283, 4.45317, 4.471353], [1.741344, 4.483734, 12.655613], [1.777405, 4.514298, 20.839873], [4.45368, 3.819079, 3.720145], [4.489741, 3.849643, 11.904405], [4.525802, 3.880207, 20.088665], [5.092693, 5.433537, 6.225584], [5.128754, 5.464101, 14.409844], [3.196339, 2.684254, 6.15172], [3.2324, 2.714818, 14.33598], [3.268461, 2.745382, 22.52024], [0.0, 0.0, -0.0], [0.036061, 0.030564, 8.18426], [0.072122, 0.061128, 16.36852], [2.782061, 2.776564, 8.18426], [2.818122, 2.807128, 16.36852], [0.01803, 0.015282, 4.09213], [0.054091, 0.045846, 12.27639], [0.090152, 0.07641, 20.46065], [2.76403, 2.761282, 4.09213], [2.800091, 2.791846, 12.27639], [2.836152, 2.82241, 20.46065], [2.804224, 5.350168, 1.990941], [2.840285, 5.380732, 10.175201], [2.876346, 5.411296, 18.359461], [5.459352, 2.587892, 1.984875], [5.495413, 2.618456, 10.169135], [0.039474, 2.64902, 18.353395], [2.723837, 0.172396, 6.193319], [2.759898, 0.20296, 14.377579], [0.068709, 2.934672, 6.199385], [0.10477, 2.965236, 14.383645], [0.140831, 2.9958, 22.567905], [1.256464, 1.67027, 24.176937], [1.256464, 1.67027, 31.95536], [1.256464, 1.67027, 39.733783], [4.002464, 1.243832, 24.725705], [4.002464, 1.243832, 32.504128], [4.002464, 1.243832, 40.282551], [3.903296, 1.159781, 0.274384], [1.687872, 4.41627, 24.176937], [1.687872, 4.41627, 31.95536], [1.687872, 4.41627, 39.733783], [4.433872, 3.989832, 24.725705], [4.433872, 3.989832, 32.504128], [4.433872, 3.989832, 40.282551], [4.334704, 3.905781, 0.274384], [0.477993, 0.162851, 26.395927], [0.477993, 0.162851, 34.17435], [0.477993, 0.162851, 41.952773], [2.466343, 2.908851, 26.395927], [2.466343, 2.908851, 34.17435], [2.466343, 2.908851, 41.952773], [1.256464, 1.67027, 28.614917], [1.256464, 1.67027, 36.39334], [1.256464, 1.67027, 44.171763], [4.002464, 1.243832, 28.066148], [4.002464, 1.243832, 35.844571], [4.002464, 1.243832, 43.622994], [1.687872, 4.41627, 28.614917], [1.687872, 4.41627, 36.39334], [1.687872, 4.41627, 44.171763], [4.433872, 3.989832, 28.066148], [4.433872, 3.989832, 35.844571], [4.433872, 3.989832, 43.622994], [5.212343, 5.497251, 22.506715], [5.212343, 5.497251, 30.285138], [5.212343, 5.497251, 38.063561], [5.212343, 5.497251, 45.841984], [3.223993, 2.751251, 30.285138], [3.223993, 2.751251, 38.063561], [3.223993, 2.751251, 45.841984], [0.099168, 0.084051, 24.451321], [0.099168, 0.084051, 32.229744], [0.099168, 0.084051, 40.008167], [2.845168, 2.830051, 24.451321], [2.845168, 2.830051, 32.229744], [2.845168, 2.830051, 40.008167], [2.746, 2.746, -0.0], [0.099168, 0.084051, 28.340533], [0.099168, 0.084051, 36.118956], [0.099168, 0.084051, 43.897379], [2.845168, 2.830051, 28.340533], [2.845168, 2.830051, 36.118956], [2.845168, 2.830051, 43.897379], [2.862798, 5.438101, 26.395927], [2.862798, 5.438101, 34.17435], [2.862798, 5.438101, 41.952773], [0.081538, 2.692101, 26.395927], [0.081538, 2.692101, 34.17435], [5.573538, 2.692101, 41.952773], [2.827538, 0.222001, 22.506715], [2.827538, 0.222001, 30.285138], [2.827538, 0.222001, 38.063561], [2.827538, 0.222001, 45.841984], [0.116798, 2.968001, 30.285138], [0.116798, 2.968001, 38.063561], [0.116798, 2.968001, 45.841984]]}, "structure_after_relaxing_A": {"symbols": ["O", "O", "O", "O", "O", "O", "O", "O", "O", "O", "O", "O", "O", "O", "O", "O", "O", "O", "O", "O", "O", "O", "O", "O", "O", "O", "O", "O", "O", "O", "O", "O", "O", "Al", "Al", "Al", "Sc", "Sc", "Sc", "Sc", "Sc", "Sc", "Sc", "Sc", "La", "La", "La", "La", "La", "La", "La", "La", "La", "La", "La", "O", "O", "O", "O", "O", "O", "O", "O", "O", "O", "O", "O", "O", "O", "O", "O", "O", "O", "O", "O", "O", "O", "O", "O", "O", "O", "O", "O", "O", "O", "O", "O", "O", "O", "O", "O", "O", "O", "O", "Nb", "Nb", "Nb", "Nb", "Nb", "Nb", "Nb", "Nb", "Nb", "Nb", "Nb", "Nb", "Nb", "Na", "Na", "Na", "Na", "Na", "Na", "Na", "Na", "Na", "Na", "Na", "Na", "Na"], "cell": [[5.492, 0.0, 0.0], [0.0, 5.492, 0.0], [0.099168, 0.084051, 47.78659]], "positions": [[1.459238, 1.41859, 47.658863], [1.187677, 1.500265, 7.86179], [1.226155, 1.526706, 16.049927], [4.074326, 1.192177, 8.507252], [4.113176, 1.229055, 16.678232], [1.466732, 4.20775, 47.661928], [1.489795, 4.360951, 7.861268], [1.519597, 4.386082, 16.013119], [4.376445, 4.052863, 8.506731], [4.402769, 4.089554, 16.665663], [0.358065, 0.040937, 1.962934], [0.471429, 0.11959, 10.142936], [0.50484, 0.104401, 18.292766], [2.404804, 2.786274, 1.999361], [2.367783, 2.868874, 10.216801], [2.407144, 2.940429, 18.385451], [1.045643, 1.728747, 4.40945], [1.110441, 1.734049, 12.648375], [1.104782, 1.794204, 20.664564], [3.779614, 1.039709, 3.749043], [3.858839, 1.099958, 11.897167], [3.954561, 1.201177, 19.933789], [1.71578, 4.472791, 4.41811], [1.741344, 4.483734, 12.655613], [1.692771, 4.442975, 20.867316], [4.476067, 3.788596, 3.760422], [4.489741, 3.849643, 11.904405], [4.503755, 3.894701, 20.140343], [5.100094, 5.436449, 6.220567], [5.128754, 5.464101, 14.409844], [3.177971, 2.686544, 6.143379], [3.2324, 2.714818, 14.33598], [3.229603, 2.635081, 22.584029], [-0.000872, -0.030096, 0.012088], [0.036061, 0.030564, 8.18426], [0.069562, 0.057289, 16.355115], [2.782061, 2.776564, 8.18426], [2.815668, 2.811643, 16.363214], [-0.002459, 0.022132, 4.089111], [0.054091, 0.045846, 12.27639], [0.107811, 0.08802, 20.380188], [2.76709, 2.765695, 4.089794], [2.800091, 2.791846, 12.27639], [2.821664, 2.814668, 20.437336], [2.755853, 5.41114, 1.975564], [2.840285, 5.380732, 10.175201], [2.875704, 5.419954, 18.337934], [5.473302, 2.655213, 1.98481], [5.495413, 2.618456, 10.169135], [0.029711, 2.655378, 18.345331], [2.721347, 0.167584, 6.185846], [2.759898, 0.20296, 14.377579], [0.062633, 2.931047, 6.195433], [0.10477, 2.965236, 14.383645], [0.168945, 3.058696, 22.315715], [1.198071, 1.697308, 24.217313], [1.256464, 1.67027, 31.95536], [1.264549, 1.684062, 39.743916], [3.946873, 1.190632, 24.854182], [4.002464, 1.243832, 32.504128], [3.99208, 1.232776, 40.298666], [4.12471, 1.314971, 0.35654], [1.672834, 4.381529, 24.10507], [1.687872, 4.41627, 31.95536], [1.727068, 4.438706, 39.747214], [4.501371, 3.900594, 24.697153], [4.433872, 3.989832, 32.504128], [4.468422, 3.949537, 40.295156], [4.166375, 4.093033, 0.363976], [0.498186, 0.136921, 26.414214], [0.477993, 0.162851, 34.17435], [0.452047, 0.177289, 41.973468], [2.461706, 2.978217, 26.413621], [2.466343, 2.908851, 34.17435], [2.464896, 2.930508, 41.962192], [1.230805, 1.718108, 28.600192], [1.256464, 1.67027, 36.39334], [1.226608, 1.724632, 44.186436], [3.995742, 1.265171, 28.059754], [4.002464, 1.243832, 35.844571], [3.982151, 1.264053, 43.672475], [1.715191, 4.462143, 28.647463], [1.687872, 4.41627, 36.39334], [1.712912, 4.460858, 44.18827], [4.442205, 4.006348, 28.078796], [4.433872, 3.989832, 35.844571], [4.434865, 4.007009, 43.677285], [5.153385, 5.561854, 22.58031], [5.21186, 5.524882, 30.287224], [5.212343, 5.497251, 38.063561], [5.272782, 5.536489, 45.926082], [3.225568, 2.760201, 30.286055], [3.223993, 2.751251, 38.063561], [3.220118, 2.809761, 45.857835], [0.012549, 0.187635, 24.469317], [0.099168, 0.084051, 32.229744], [-0.005709, 0.052624, 40.101628], [2.856743, 2.914251, 24.469537], [2.845168, 2.830051, 32.229744], [2.742656, 2.842248, 39.947718], [2.707589, 2.720233, -0.102853], [0.131258, -0.027215, 28.346268], [0.099168, 0.084051, 36.118956], [0.091869, -0.024303, 44.050596], [2.82614, 2.723786, 28.351942], [2.845168, 2.830051, 36.118956], [2.788193, 2.734034, 43.82677], [2.834284, 5.410092, 26.502459], [2.862798, 5.438101, 34.17435], [2.815584, 5.416704, 41.984462], [0.089692, 2.66867, 26.470599], [0.081538, 2.692101, 34.17435], [5.512288, 2.622236, 41.996354], [2.792767, 0.26478, 22.35232], [2.856372, 0.177985, 30.332162], [2.827538, 0.222001, 38.063561], [2.842588, 0.082679, 45.916861], [0.096687, 2.918569, 30.318593], [0.116798, 2.968001, 38.063561], [0.083626, 2.827567, 45.928605]]}}, "run_times": ["r²SCAN relaxation of a strained layer in the DFT code, 4 runs (20 atoms): 21 to 93 s each on 16 vCPUs (AMD EPYC, Intel Xeon).", "r²SCAN bands and permittivity of a strained layer in the DFT code, 2 runs (20 atoms): 62 to 193 s each on 16 vCPUs (AMD EPYC, Intel Xeon).", "r²SCAN, HSE06, dielectric-dependent hybrid and spin–orbit levels of a strained layer in the DFT code, 2 runs (20 atoms): 107 to 146 s each on 16 vCPUs (AMD EPYC).", "r²SCAN relaxation of the superlattice (120 atoms): 611 s on 16 vCPUs (Intel Xeon)."]}